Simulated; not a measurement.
{"formula": "CsCdVBr6", "space_group": "C2", "property": "orbital make-up of the electronic states", "method": {"name": "r²SCAN+U+rVV10 (U = 1 eV on V), with Löwdin's projections of the states", "program": "our DFT code", "known_error": "In our tests on eleven compounds of Cr to Ni, VASP's U, which acts on other orbitals than our DFT code's, gave the d states 1 to 9 points more of the valence edge, in one made the lowest empty state another band's, and moved the d states' centre up by up to 0.4 eV and the anion's p down by up to 0.6 in the five where those were compared, while another choice of orbitals often changes a share by 10 to 60% of itself."}, "notes": ["Our DFT code projects the states on free atoms' orbitals, made orthogonal by Löwdin's method, and our own script averages over energy, so counts and shares are approximate.", "A shell's centre is the mean energy of the middle 80% of its filled states, over all its element's atoms, and its marks are the means around their 10% and 90% points. Its count includes its share of the bonds, so a formally empty shell has one too.", "In our tests against measurement (in arXiv:1505.05245 and arXiv:2007.11150), r²SCAN put the d states of Zn and Cd 1.6 to 3.2 eV too high.", "Energies are from the valence-band top, and states are counted down to −17 eV. A shell may have gaps between its marks, so its centre is a mean and needn't be a level. Weight in a distant band can pull a mark far out, and the centre too.", "The U lowers the filled states of the shell that it acts on and raises the empty ones, so these figures depend on its size.", "The shares of the highest filled and the lowest empty state are means over any states that are degenerate with them. Those within 0.3 eV can differ, since a flatter band nearby can outweigh that state.", "The rest of the states lies in shells that aren't named, such as most elements' outer s, or in no orbital, as between the atoms. Most metals' empty p shells aren't projected on, so their neighbours' counts and shares take in part of that weight.", "The empty d shell of Cs isn't projected on, so the other atoms' shares take in part of that weight.", "These states are calculated without spin–orbit coupling, which would split Br 4p and Cs 5p.", "The remaining notes are on the crystal's structure and ground state.", "The crystal's structure is within 0.1 Å of space group P312.", "In our tests on five chlorides and bromides, the gap in r²SCAN with a U was up to 1.5 eV too narrow.", "r²SCAN+U+rVV10 can choose the wrong magnetic order, or give one to a crystal that really has none.", "With a U, an order of the d orbitals can distort a crystal far more than it really does."], "caution": "The crystal's structure or ground state is in some doubt; see the notes after the results.", "structure": {"cell": {"a": 6.863, "b": 11.933, "c": 8.038, "beta": 90.23}, "sites": [["Cs", "2a", 0, 0, 0], ["Cd", "2b", 0, 0.3331, 0.5], ["V", "2b", 0, 0.6671, 0.5], ["Br", "4c", 0.1272, 0.5105, 0.6907], ["Br", "4c", 0.1647, 0.81, 0.6884], ["Br", "4c", 0.197, 0.1757, 0.6859]], "relaxed_in": "r²SCAN+U+rVV10 (U = 1 eV on V)", "starting_structure": "a calculated one from the Alexandria database"}, "values": {"filled_shells": {"Cs 5p": {"electrons_per_atom": 6.0, "centre_eV": -6.93, "lower_mark_eV": -7.0, "upper_mark_eV": -6.8}, "Cd 4d": {"electrons_per_atom": 10.0, "centre_eV": -7.17, "lower_mark_eV": -7.3, "upper_mark_eV": -7.0}, "V 3d": {"electrons_per_atom": 3.4, "centre_eV": -1.52, "lower_mark_eV": -3.5, "upper_mark_eV": 0.0}, "Br 4p": {"electrons_per_atom": 5.5, "centre_eV": -1.64, "lower_mark_eV": -3.2, "upper_mark_eV": -0.4}}, "shares_within_0.3_eV_of_the_valence_band_top_percent": {"Br 4p": 55, "V 3d": 43, "Cd 4d": 1, "the rest": 1}, "shares_within_0.3_eV_of_the_conduction_band_bottom_percent": {"V 3d": 85, "Br 4p": 13, "the rest": 2}, "shares_of_the_highest_filled_state_percent": {"V 3d": 53, "Br 4p": 46, "the rest": 1}, "shares_of_the_lowest_empty_state_percent": {"V 3d": 86, "Br 4p": 11, "the rest": 3}}, "ground_state": {"method": "r²SCAN+U+rVV10", "program": "our DFT code", "energy_above_hull_meV_per_atom": 63, "magnetic_order": "antiferromagnetic"}, "notes_on_the_results": {"notes": ["The highest energy at which Cs 5p holds most of the states is −6.82 eV, and the next band begins 2.75 eV above that.", "The remaining notes are on the crystal's structure and ground state.", "The crystal's relaxation began in space group P312 with 9 atoms in the primitive cell, and didn't keep that symmetry.", "The electrons with a U may settle in several states, and this is the lowest that a search found in this cell."]}, "run_times": {"this_property": ["Our DFT code, r²SCAN+U+rVV10 single point with density of states (18 atoms, 45 k-points, 360-point k-mesh for the density of states, spin-polarised): 7.9 min on 16 vCPUs (Intel Xeon)."]}}